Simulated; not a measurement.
{"step": "W(C2H5)Br4* → W(C2H4)Br4* + H*", "face": "W(110)", "about": "Part of a network of reactions for the thermal atomic layer deposition of W on itself. The slab was cut from the crystal at rev-vdW-DF2's lattice (a = 3.172 Å), and is 6.7 Å thick, with its lowest 50% of atoms held. In rev-vdW-DF2's tests of this slab with Cl, CO and an adatom, a finer k-mesh than the energies' moved an energy of adsorption by up to 0.04 eV (2.1%), a wider cell (where the site was the same) by 0.010 eV (0.5%), and more held layers by 0.02 eV (0.8%), where the percentages are of those energies' mean size.", "method": "Plane-wave PAW DFT in our DFT code. rev-vdW-DF2 made the structures and vibrations, from starts that learned potentials proposed, and r²SCAN+rVV10, optB88-vdW and RPBE are single points on those structures. optB88-vdW is close kin to rev-vdW-DF2, so their agreement shows little, and RPBE has no dispersion, so it binds large fragments too weakly. A star marks what is adsorbed. Each fragment is alone in its cell on a clean face, where a film that grows is crowded and rough. Energies are electronic, with no zero-point energy unless they say so. The slab is W64, with its lowest 32 atoms held, in a cell of 1.14 nm² by 25 Å, with a dipole correction. Its k-mesh is 3×3 for structures and 3×3 for energies, which are extrapolated from a Gaussian smearing of 0.2 eV. Each energy had a search for lower electronic states. rev-vdW-DF2's also tested for a magnet, and the other methods have spin only where it found one. Wavenumbers are with the slab held still, so by the reduced mass the stretch of a bond to one of its atoms is too low, by up to about half where that atom is much the lighter. Reactants and products are each at their lowest found, and apart, from runs that aren't among those timed here. Atoms count as bonded within 1.22 times the sum of their covalent radii plus 0.1 Å, and hollows of different stacking aren't told apart.", "search": "The learned potential PET-MAD began 36 scans and 80 guesses with the bonds half made, and refined the lowest. Another learned potential climbed from 32 copies of the lowest tops. DFT tried 2 of the lowest paths, and a lower one may exist. Moves between sites and conformers are taken to be faster than the step. One calculator jumped between all these structures, which is the likely cause of any warning on its trajectory's energy.", "known_errors": ["Against 15 barriers of small molecules on Ru, Rh, Ir and NiAl, derived from measurements (three are those of functionals that match molecular beams, one of them RPBE), the mean absolute error was 0.41 eV (46% of the mean size) in rev-vdW-DF2, 0.50 (55%) in r²SCAN+rVV10, 0.35 (39%) in optB88-vdW and 0.16 (18%) in RPBE. On average rev-vdW-DF2 put the 7 from the gas 0.56 eV (77%) too low, the 5 splittings on the surface 0.29 eV (31%) too low and the 3 recombinations 0.28 eV (22%) too high. In rev-vdW-DF2, 29 differences between them of over 0.2 eV (0.87 on average) were 58% off, and 86% had the right sign. So rev-vdW-DF2 missed our pass mark (0.2 eV and 25%, with differences under 50% off and 85% right in sign). RPBE met it. Trends between faces are barely tested. No measured case had a halogen, a precursor or a large ligand, or was on Mo or a silicide.", "In all 26 whole reactions that were checked against tabulated enthalpies (of metal halides, carbonyls and RuO₄), all four methods put the way from the gaseous precursor to the film too far uphill, by a mean 1.6 to 1.9 eV a molecule (47% to 57% of the mean size). Their spread doesn't show this error, and how it's shared among the steps is unknown.", "A random 162 steps were searched again on PET-MAD alone, about three times as hard and from another seed. In rev-vdW-DF2 its top was over 0.1 eV lower (about 14% of a typical barrier) in 24, and that much higher in 11. Only 10 of the lower ones were converged saddles that lead to the products, and those were at most 0.5 eV lower.", "As a test of the program alone, VASP made r²SCAN+rVV10 single points on the same structures for 1099 steps of smaller fragments without spin. Its barriers differed from our DFT code's by a mean 0.004 eV (0.6% of their mean size), and by at most 0.03."], "outcome": "On the lowest proposed path DFT couldn't converge this step's saddle, so the barrier is only an estimate, which may be too high or too low. The top is no stationary point: DFT relaxed it with its reacting coordinates held where PET-MAD's path was highest, and with springs on any other bond within the adsorbate that was about to part. ", "in_rev-vdW-DF2": {"apart": {"H*": "H to 3 W"}, "along_the_path": {"top": {"eV_against_the_top_on_the_structures_mesh": 0.0, "parting_C9–H12_Å": 1.43, "bonded": "W to 4 W; Br to 1 W; Br to 3 W (×3); H to 1 W"}}, "at_the_top": {"bonds_to_the_slab_Å": {"W1–W(s)": [2.52, 2.74, 2.76, 3.24], "Br2–W(s)": [2.71], "Br3–W(s)": [2.63, 2.67, 2.9], "Br4–W(s)": [2.62, 2.79, 3.04], "Br5–W(s)": [2.74, 2.76, 2.77], "H12–W(s)": [1.94]}, "own_bonds_Å": {"W1–Br2": 2.64, "W1–Br3": 3.05, "W1–Br4": 3.05, "W1–Br5": 3.03, "W1–C6": 2.21, "C6–C9": 1.5}, "bader_charge_e": -1.68, "bader_charges_e": {"W1": 0.69, "Br2": -0.5, "Br3": -0.47, "Br4": -0.49, "Br5": -0.5, "C6": -0.32, "C9": -0.03}, "work_function_eV": {"clean": 5.02, "with_it": 4.2}, "d_band_centre_of_the_bonded_atoms_when_clean_eV": 0.0, "largest_move_of_a_slab_atom_Å": 0.08, "wavenumbers_cm-1": "584i 75i 49i 46 50 67 72 90 97 99 125 128 133 137 150 155 157 176 213 304 383 539 636 869 923 1010 1050 1176 1189 1367 1382 1534 2863 2925 2954 3012", "structure_Å": "W1 0.00 0.00 2.05; Br2 2.01 -1.55 2.77; Br3 2.55 1.67 2.16; Br4 -0.95 -2.89 2.23; Br5 -3.03 0.03 2.21; C6 -0.41 1.77 3.31; H7 -1.40 1.57 3.77; H8 0.35 1.61 4.09; C9 -0.40 3.21 2.88; H10 0.02 3.94 3.59; H11 -1.36 3.59 2.50; H12 0.60 3.42 1.88; W(s) 1.08 1.03 0.02; W(s) 2.01 -1.58 0.06; W(s) -1.63 0.96 0.04; W(s) -0.74 -1.61 -0.04; W(s) 3.91 0.97 0.02; W(s) 2.90 3.60 0.02; W(s) -2.57 -4.17 0.00; W(s) 0.20 -4.20 0.06; W(s) -4.43 1.04 0.06; W(s) -3.53 -1.59 0.01; W(s) 0.12 3.63 0.01"}}, "notes": ["W(C2H5)Br4* has no energy, as it relaxed to W(C2H5)* + 4 Br*.", "W(C2H4)Br4* has no energy, as it relaxed to W(C2H4)Br* + 3 Br*."], "run_times": ["a search for a fragment's poses with the learned potential PET-MAD (76 atoms): 988 s on 16 vCPUs (Intel Xeon).", "a search for a step's saddles with the learned potential PET-MAD (76 atoms): 2,954 s on 16 vCPUs (Intel Xeon).", "rev-vdW-DF2 search for a saddle and its ends in our DFT code, with the learned potential PET-MAD choosing the steps (76 atoms): 6,580 s on 16 vCPUs (Intel Xeon).", "rev-vdW-DF2 relaxation of a slab in our DFT code (64 atoms): 78 s on 16 vCPUs (Intel Xeon).", "rev-vdW-DF2 single point on a slab in our DFT code, with a search for lower electronic states, 3 runs (64 to 76 atoms): 122 to 1,150 s each on 16 vCPUs (AMD EPYC, Intel Xeon).", "r²SCAN+rVV10 single point on a slab in our DFT code, with a search for lower electronic states, 2 runs (64 to 76 atoms): 151 to 348 s each on 16 vCPUs (AMD EPYC, Intel Xeon).", "optB88-vdW single point on a slab in our DFT code, with a search for lower electronic states, 2 runs (64 to 76 atoms): 45 to 80 s each on 16 vCPUs (AMD EPYC).", "RPBE single point on a slab in our DFT code, with a search for lower electronic states, 2 runs (64 to 76 atoms): 29 to 44 s each on 16 vCPUs (AMD EPYC).", "searches for saddles and their ends with a learned potential, and not DFT (76 atoms): 23 s on one shared H100.", "rev-vdW-DF2 force constants of an adsorbate by finite differences in our DFT code, 2 runs (76 atoms): 1,308 to 1,359 s each on 16 vCPUs (AMD EPYC, Intel Xeon)."]}